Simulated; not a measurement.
{"formula": "SrLa2YIr", "space_group": "P4/mmm", "property": "Bader charges", "method": {"name": "r²SCAN, with Bader's analysis of an all-electron density by linearised augmented plane waves (LAPW), on the structure that was relaxed by PAW", "program": "The DFT code, after a first analysis in the DFT code", "known_error": "LAPW is used since a first analysis by PAW showed a very flat density between the atoms. There a small change of the density can create, remove or multiply the electrons outside the atoms, and the DFT code warns that even a small error or strain can change an atom's charge by over 1 e. We give no figure for LAPW's own error, and these values are for one functional, one volume and one k-mesh, and for its default basis. A larger basis can still change or remove a faint maximum."}, "notes": ["A Bader charge is not an oxidation state: in a salt it's usually smaller, and in an alloy it also counts how the atoms share the space.", "Our own script averages the atoms' charges, and gives any maximum of the density on a bond between two like atoms of a non-metal or metalloid to those atoms.", "Electrons between the atoms, as in an electride, count as an atom's unless the density has a maximum there.", "The values leave out spin–orbit coupling."], "structure": {"cell": {"a": 5.694, "c": 5.719}, "sites": [["Sr", "1a", 0, 0, 0], ["La", "2e", 0, 0.5, 0.5], ["Y", "1c", 0.5, 0.5, 0], ["Ir", "1d", 0.5, 0.5, 0.5]], "relaxed_in": "r²SCAN", "starting_structure": "a calculated one from the Alexandria database"}, "values": {"mean_charges_e": {"Sr": 0.91, "La": 0.64, "Y": 0.63, "Ir": -2.82}, "mean_basin_volumes_Å3": {"Sr": 29.6, "La": 37.6, "Y": 36.5, "Ir": 44.1}}, "ground_state": {"method": "r²SCAN", "program": "dft", "energy_above_hull_meV_per_atom": null, "magnetic_order": null}, "notes_on_the_results": {"notes": ["LAPW finds under 0.02 electrons per formula unit in maxima of the density that belong to no atom, but a small change of the density could enlarge them.", "A run by PAW on the same build, with a cutoff of 700 eV, has no electrons outside the atoms, and the same charges within 0.01 e."]}, "run_times": {"this_property": ["r²SCAN single point with Bader charges (5 atoms, 432 k-points): 18 s on 4 vCPUs (AMD EPYC).", "r²SCAN all-electron LAPW single point with Bader charges (5 atoms, 432 k-points): 62 s on 4 vCPUs (Intel Xeon).", "r²SCAN single point with Bader charges (5 atoms, 432 k-points, 700 eV cutoff): 32 s on 4 vCPUs (Intel Xeon).", "Together these used 7.5 vCPU-minutes."]}}